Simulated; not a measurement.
{"formula": "Cs2NdInCl6", "space_group": "P2_1/c", "property": "electric field gradients and quadrupole couplings", "method": {"name": "r²SCAN+rVV10", "program": "our DFT code", "known_error": "In our tests on 74 crystals, 83 quadrupole couplings of various elements lay typically 10% from the measured ones, and within 25% four times in five, though small ones can be far off."}, "notes": ["The gradients are for atoms at rest. Vzz is the tensor's principal value of largest size. A coupling is the size of eQVzz/h, for the isotope's tabulated quadrupole moment Q (Stone, IAEA, INDC(NDS)-0833, 2021). A site's number counts its element's sites in the structure's order.", "Spin–orbit coupling is left out, which can move the gradients at and beside In. In our tests it moved some heavy elements' by next to nothing, and Bi's in Bi₂Se₃ by over half.", "Any hyperfine field from the 4f moments of Nd is left out.", "The remaining notes are on the crystal's structure and ground state.", "Nd is calculated as trivalent, with its 4f electrons held in the core, so their moment and levels are left out. Its PAW file is pslibrary's, regenerated with an added f projector that was set by agreement with VASP.", "The gap in r²SCAN+rVV10 is usually too narrow, but the 4f levels that are left out, above all Pr's and Tb's, can really lie inside a wide gap, and make the real one narrower still."], "caution": "Some of these results are doubtful; see the notes after them.", "values": {"sites": {"Cs": {"Vzz_1e21_V_per_m2": 2.34, "asymmetry": 0.85, "isotope": "133Cs", "quadrupole_coupling_size_MHz": 0.194, "highest_NQR_line_MHz": 0.038}, "Nd": {"Vzz_1e21_V_per_m2": null}, "In": {"Vzz_1e21_V_per_m2": 1.29, "asymmetry": 0.33, "isotope": "115In", "quadrupole_coupling_size_MHz": 24.1, "highest_NQR_line_MHz": 3.97}, "Cl1": {"Vzz_1e21_V_per_m2": 3.43, "asymmetry": 0.37, "Vzz_axis": "towards a neighbouring Nd", "isotope": "35Cl", "quadrupole_coupling_size_MHz": 6.77, "highest_NQR_line_MHz": 3.46}, "Cl2": {"Vzz_1e21_V_per_m2": 3.47, "asymmetry": 0.28, "Vzz_axis": "towards a neighbouring Nd", "isotope": "35Cl", "quadrupole_coupling_size_MHz": 6.86, "highest_NQR_line_MHz": 3.47}, "Cl3": {"Vzz_1e21_V_per_m2": 3.26, "asymmetry": 0.24, "Vzz_axis": "at 17° to its shortest bond (to Nd)", "isotope": "35Cl", "quadrupole_coupling_size_MHz": 6.44, "highest_NQR_line_MHz": 3.25}}}, "structure": {"cell": {"a": 7.526, "b": 8.329, "c": 13.437, "beta": 122.65}, "sites": [["Cs", "4e", 0.2782, 0.0745, 0.7468], ["Nd", "2a", 0, 0, 0], ["In", "2d", 0.5, 0, 0.5], ["Cl", "4e", 0.1557, 0.0201, 0.2362], ["Cl", "4e", 0.2121, 0.716, 0.0407], ["Cl", "4e", 0.3404, 0.1725, 0.0368]], "relaxed_in": "r²SCAN+rVV10", "starting_structure": "a calculated one from the Alexandria database"}, "ground_state": {"method": "r²SCAN+rVV10", "program": "our DFT code", "energy_above_hull_meV_per_atom": 54, "magnetic_order_without_4f_moments": "none"}, "notes_on_the_results": {"notes": ["In 10²¹ V/m², Vzz comes out as +1.87 (asymmetry 0.40) at Nd. That isn't given as a value, since the 4f electrons are frozen as a round shell, which leaves out their own gradient.", "By Löwdin's projections, Cl1's p orbital along the axis of Vzz holds 1.76 electrons, and the two across it 1.85 each on average; Cl2's p orbital along the axis of Vzz holds 1.76 electrons, and the two across it 1.86 each on average; Cl3's p orbital along the axis of Vzz holds 1.77 electrons, and the two across it 1.85 each on average. These counts move charge from anions to cations, so they compare only between sites with like neighbours, and to about 0.03 electron. In our tests an imbalance of under 0.2 electron followed the gradient poorly.", "Where the asymmetry is near 1, Vzz's sign and axis say little."]}, "run_times": {"this_property": ["Our DFT code, r²SCAN+rVV10 single point with electric field gradients (20 atoms, 60 k-points): 23 s on 16 vCPUs (Intel Xeon).", "Our DFT code, r²SCAN+rVV10 single point (20 atoms, 60 k-points): 29 s on 16 vCPUs (Intel Xeon).", "Together these used 14 vCPU-minutes."]}}